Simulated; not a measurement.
{"formula": "Ni20AlB14", "space_group": "Fm-3m", "property": "surface energy and work function", "of": {"face": "(1 0 0)", "termination": "B, with 4 B at 0.36 Å beneath it as cut"}, "method": {"name": "r²SCAN on a slab", "program": "dft", "known_error": "In our r²SCAN tests, work functions were 0.2 eV too low on average and up to 0.7 (37 faces of 16 crystals), and five elements' mean surface energies within 21% of measurement; compounds' are untested."}, "notes": ["The slab has no spin, so any moment that Ni would take up at the face is left out.", "The surface stress is rough: in our test on one face of a metal, it went from 0.8 to 1.9 N/m with the mesh and the thickness.", "The cut breaks 35.7 Ni–Ni (2.48 to 2.62 Å), 28.6 Ni–B (2.11 to 2.24 Å) and 14.3 B–B (1.81 Å) bonds per nm², for the two new faces together.", "The slab is bare and stoichiometric. A learned potential (PET-OMat) chose its cut and starting positions, from which r²SCAN relaxed it. A reconstruction may have been missed, and no other thickness was tried."], "values": {"surface_energy_J_per_m2": 1.9, "work_function_eV": 5.42, "tensile_surface_stress_averaged_over_directions_N_per_m": 4.2, "outer_atoms_move_out_from_slab_middle_A": {"B": -0.51}}, "structure": {"cell": {"a": 10.579}, "sites": [["Ni", "32f", 0.3784, 0.3784, 0.3784], ["Ni", "48h", 0, 0.1672, 0.1672], ["Al", "4a", 0, 0, 0], ["B", "24e", 0.2765, 0, 0], ["B", "32f", 0.1895, 0.1895, 0.1895]], "relaxed_in": "r²SCAN", "starting_structure": "a calculated one from the Materials Project", "slab": {"atoms": 70, "thickness_A": 10.6, "surface_cell": {"a": 7.48, "b": 7.48, "gamma": 90.0}}}, "ground_state": {"method": "r²SCAN", "program": "dft", "energy_above_hull_meV_per_atom": 32, "magnetic_order": "none"}, "notes_on_the_results": {"notes": ["Another cut of this face gives 1.96 J/m²."]}, "run_times": {"this_property": ["The learned potential PET-OMat, first guess at the structure, which DFT may not use (35 atoms): 9 s on 4 vCPUs (Intel Xeon).", "The learned potential PET-OMat, screening and relaxations of candidate slabs, 4 runs: from 51 s (at most 112 atoms, 1 face) to 2.4 min (at most 112 atoms, 3 faces) on 16 vCPUs, summing to 6.8 min.", "r²SCAN relaxation in a fixed cell, 5 runs (cell with vacuum): from 35 s (70 atoms, 25 k-points, 6 steps) to 7.6 min (105 atoms, 20 k-points, 12 steps) on 16 vCPUs (AMD EPYC), summing to 11 min.", "r²SCAN single point, 8 runs: from 43 s (70 atoms, 64 k-points, cell with vacuum) to 4.2 min (105 atoms, 48 k-points, cell with vacuum) on 16 vCPUs (AMD EPYC), summing to 13 min.", "Together these used 8.4 vCPU-hours.", "These runs were for 5 cuts of its faces together."]}}